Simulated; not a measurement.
{"formula": "MgZn3O4", "space_group": "Pmn2_1", "property": "point defect", "of": {"defect": "Mg vacancy"}, "method": {"name": "HSE06 supercell at one k-point, with the atoms held where r²SCAN left them after a search in PBEsol, and corrected for its size", "program": "VASP 6.6.1, with our DFT code for the band gap and the permittivities, and pydefect 0.10.1 for the correction", "known_error": "This sort of defect wasn't checked systematically, but donors' levels deeper than 0.1 eV were 0.3 eV from measured ones on average, and anion vacancies' 0.5 eV; it binds localised holes less deeply than our study in r²SCAN, by up to 2 eV in the widest gaps."}, "notes": ["Charges from +4 to −2 were calculated, in a supercell of 64 atoms whose images lie 10.0 Å apart. There, at one mean-value k-point, away from Γ, VASP relaxed 39 defect structures with PBEsol, and then, with r²SCAN, the best at each charge that the defect held. A relaxation stops, often at its first step in the second functional, once it is predicted to gain under 4 meV more in the first or 8 meV in the second, and that gain is counted. One that runs out of steps may have up to 50 meV left. The size correction (after Kumagai and Oba) uses a static permittivity of 7.6 to 8.5 by axis.", "At a charge of 0 or above, the vacancy's holes can bond the anions around it in many ways. So further starting structures brought those anions together, or moved one towards the empty site. The most promising new structures, if any, were also relaxed in r²SCAN, and count where it finds them clearly lower. A still lower one isn't ruled out.", "Only the nearest neighbours are listed, so longer bonds may be left out.", "The remaining notes are on the crystal's structure and ground state.", "The gap of an oxide of Zn, Cd, In or tetravalent Sn in r²SCAN is often half the real one."], "caution": "Some of these results are doubtful; see the notes after them.", "values": {"host_band_gap_eV": 3.2, "stable_charges": null, "transition_levels": [{"charges": "+2/+1", "above_valence_band_eV": 0.69, "below_conduction_band_eV": 2.52}, {"charges": "+1/-1", "above_valence_band_eV": null, "below_conduction_band_eV": null}, {"charges": "-1/-2", "above_valence_band_eV": 1.51, "below_conduction_band_eV": 1.69}]}, "structure": {"cell": {"a": 6.486, "b": 5.617, "c": 5.187}, "sites": [["Mg", "2a", 0, 0.1659, 0], ["Zn", "2a", 0, 0.8307, 0.4997], ["Zn", "4b", 0.2499, 0.3342, 0.5], ["O", "2a", 0, 0.1657, 0.6195], ["O", "2a", 0, 0.8339, 0.1175], ["O", "4b", 0.2487, 0.3326, 0.1178]], "relaxed_in": "r²SCAN", "starting_structure": "a calculated one from the Alexandria database"}, "ground_state": {"method": "r²SCAN", "program": "our DFT code", "energy_above_hull_meV_per_atom": 24, "magnetic_order": "none"}, "notes_on_the_results": {"notes": ["VASP then ran HSE06 on five of the defect's structures and on the perfect cell, with the atoms held. Those are the states that were stable in r²SCAN or might become so, and the hybrid hasn't tested any other charge. The valence-band top is the perfect cell's highest level, moved by r²SCAN's step from its k-point to the true top, and the gap of 3.2 eV is HSE06's by our DFT code.", "At a charge of 0 its lowest structure was run only without spin, between two states that have spin. So a lower state there may have been missed, and the level that skips it isn't settled.", "A hybrid can put a charge's structures and spins in another order than r²SCAN does, and tends to favour bonds between anions. So any other one that r²SCAN had relaxed was to be repeated too, if by r²SCAN's differences of energy it would come within 0.2 eV of being stable in HSE06, within 0.5 eV at a charge that HSE06 hadn't yet run, or within 0.8 eV where it has more such bonds than r²SCAN's choice. That added one run, at a charge of +2. For the charge of +2, a state with one more such bond and no unpaired electron lies 0.32 eV below the first one that HSE06 ran, and takes its place. r²SCAN had put it 0.15 eV above its own choice.", "As the Fermi level rises through the gap, the defect's charge seems to go from +2 to +1, then −1, then −2. (+2/+1) lies 0.69 eV above the valence-band top and 2.52 eV below the conduction-band bottom. (+1/−1) isn't settled, and came out 0.91 eV above the valence-band top and 2.30 eV below the conduction-band bottom. It takes more than one electron at once (negative U), and there the charge 0 lies 0.25 eV higher. (−1/−2) lies 1.51 eV above the valence-band top and 1.69 eV below the conduction-band bottom.", "Counting from the valence-band top, the study from r²SCAN's energies, in the same gap, has (+2/−1) unsettled at 0.67 eV; (−1/−2) at 1.85 eV. That study's energy at a charge of −1 isn't plain r²SCAN's, whose self-interaction tends to spread a carrier. The trapped hole's energy is taken from its orbital, as calculated in the same structure without that carrier.", "At a charge of −2, its 4 nearest O (at first 1.97 Å away) move by 0.2 to 0.6 Å outwards. At a charge of −1, with one unpaired electron and 71% of the atoms' spin on one O, its 4 nearest O (at first 1.97 Å away) move by 0.1 to 0.6 Å outwards. At a charge of +1, with one unpaired electron and 93% of the atoms' spin on two O, one O atom nearby moves 1.0 Å, and then has 1 O at 1.36 Å, while 2 other O atoms move 0.6 to 1.0 Å. At a charge of +2, one O atom nearby moves 2.1 Å, into the empty site, and then has 2 O at 1.49 Å.", "At a charge of +1, HSE06 leaves a force of 1.8 eV/Å, net of any in the perfect cell, on an atom, so that state might gain up to some tenths of an eV by relaxing. With self-interaction taken out, the study in r²SCAN traps a hole 1.85 eV from the valence-band top, at a charge of −1. Methods can differ by half an eV or more on such a carrier, even on one structure.", "HSE06 often makes so wide a gap too narrow, by a few tenths of an eV or, in the widest, by over 2 eV, so levels may lie further from one edge or both than is given, and one just inside the true gap may be missed."]}, "run_times": {"this_property": ["Our DFT code, r²SCAN single point (16 atoms, 48 k-points): 11 s on 4 vCPUs (AMD EPYC).", "Our DFT code, HSE06 single point with band energies (16 atoms, 54 k-points, bands at 1 k-point): 48 s on 16 vCPUs (AMD EPYC).", "Our DFT code, r²SCAN single point with band energies (16 atoms, 108 k-points, bands at 4 k-points): 14 s on 4 vCPUs (AMD EPYC).", "Our DFT code, r²SCAN DFPT Γ-point phonons, permittivity and Born charges with their ground state (16 atoms, 96 k-points, further k-points of its own for the field's response): 77 s on 16 vCPUs (AMD EPYC).", "pydefect, finite-size charge corrections, 47 runs: 2 to 6 s each on 4 vCPUs, summing to 1.9 min.", "Its runs, timed or not, include those on the perfect crystal, and the semilocal search for the defect's structures."]}}